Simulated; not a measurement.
{"formula": "CuIn2Se4", "space_group": "I-4", "property": "electric field gradients and quadrupole couplings", "method": {"name": "r²SCAN+rVV10", "program": "dft", "known_error": "In our tests on 74 crystals, 83 quadrupole couplings of various elements lay typically 10% from the measured ones, and within 25% four times in five, though small ones can be far off."}, "notes": ["The gradients are for atoms at rest. Vzz is the tensor's principal value of largest size. A coupling is the size of eQVzz/h, for the isotope's tabulated quadrupole moment Q (Stone, IAEA, INDC(NDS)-0833, 2021). A site's number counts its element's sites in the structure's order.", "Spin–orbit coupling is left out, which can move the gradients at and beside In. In our tests it moved some heavy elements' by next to nothing, and Bi's in Bi₂Se₃ by over half."], "caution": "Some of these results are doubtful; see the notes after them.", "values": {"sites": {"Cu": {"Vzz_1e21_V_per_m2": 0.85, "asymmetry": 0.0, "Vzz_axis": "along c", "isotope": "63Cu", "quadrupole_coupling_size_MHz": 4.54, "highest_NQR_line_MHz": 2.27}, "In1": {"Vzz_1e21_V_per_m2": 0.13, "asymmetry": 0.0, "isotope": "115In", "quadrupole_coupling_size_MHz": 2.35, "highest_NQR_line_MHz": 0.392}, "In2": {"Vzz_1e21_V_per_m2": 0.89, "asymmetry": 0.0, "isotope": "115In", "quadrupole_coupling_size_MHz": 16.6, "highest_NQR_line_MHz": 2.76}, "Se": {"Vzz_1e21_V_per_m2": -15.4, "asymmetry": 0.34}}}, "structure": {"cell": {"a": 5.619, "c": 11.417}, "sites": [["Cu", "2a", 0, 0, 0], ["In", "2b", 0, 0, 0.5], ["In", "2c", 0, 0.5, 0.25], ["Se", "8g", 0.2053, 0.2616, 0.8697]], "relaxed_in": "r²SCAN+rVV10", "starting_structure": "a calculated one from the Materials Project"}, "ground_state": {"method": "r²SCAN+rVV10", "program": "dft", "energy_above_hull_meV_per_atom": 52, "magnetic_order": "none"}, "notes_on_the_results": {"notes": ["By Löwdin's projections, Cu's d orbitals hold 9.66 electrons, and dxy + dx²−y² − (dxz + dyz)/2 − dz² is +0.03, with z along the axis of Vzz. These counts move charge from anions to cations, so they compare only between sites with like neighbours, and to about 0.03 electron. A positive imbalance makes Vzz more positive, but uneven p orbitals, which aren't counted, often outweigh it.", "At In1, In2 and Se, a coarser mesh of k-points may change the gradient by up to a quarter, or by 0.04 × 10²¹ V/m² where it is small."]}, "run_times": {"this_property": ["r²SCAN+rVV10 single point with electric field gradients, 2 runs (7 atoms): 16 s (1,024 k-points) and 18 s (2,304 k-points) on 16 vCPUs (AMD EPYC).", "r²SCAN+rVV10 single point (7 atoms, 600 k-points): 15 s on 16 vCPUs (AMD EPYC).", "Together these used 13 vCPU-minutes."]}}